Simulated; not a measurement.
{"formula": "Th3PN6", "space_group": "Cmc2_1", "property": "band gap", "method": {"name": "HSE06, without phonons or spin–orbit coupling", "program": "dft", "known_error": "In our tests HSE06 and r²SCAN disagreed on which magnets are half-metals, as on Co₂MnSi and Co₂FeSi, and we have no test of one spin's gap against measurement."}, "notes": ["HSE06 exaggerates a metal's splitting of the spins, and can make a half-metal of one that really has no such gap, or no moments.", "The calculation keeps the crystal's symmetry, so it could miss a gap that needs orbitals or charges to order, or atoms to pair."], "caution": "Some of these results are doubtful; see the notes after them.", "values": {"band_gap_eV": 0.0, "gap_of_one_spin_eV": 3.68, "sizes_of_the_largest_moments_within_atomic_spheres_μB": {"N": 0.21}}, "structure": {"cell": {"a": 9.3, "b": 11.759, "c": 5.537}, "sites": [["Th", "4a", 0, 0.1054, 0], ["Th", "8b", 0.1957, 0.3921, 0.0267], ["P", "4a", 0, 0.3077, 0.5731], ["N", "4a", 0, 0.2906, 0.2766], ["N", "4a", 0, 0.441, 0.6717], ["N", "8b", 0.1414, 0.2463, 0.7038], ["N", "8b", 0.1586, 0.0072, 0.2699]], "relaxed_in": "r²SCAN", "starting_structure": "a calculated one from the Alexandria database"}, "ground_state": {"method": "r²SCAN", "program": "dft", "energy_above_hull_meV_per_atom": 119, "band_gap_eV": 0.0, "band_gap_with_spin_orbit_eV": 0.0, "magnetic_order": "ferromagnetic", "kind_of_order_is_decided_in_this_method": false}, "notes_on_the_results": {"notes": ["It is a half-metal in HSE06: the majority spin has a gap of 3.68 eV, with the Fermi level about 0.2 eV above the gap's lower edge.", "In r²SCAN it isn't a half-metal.", "HSE06's run for the gap ends with other moments than the ground state's: the net moment per formula unit goes from 0.66 to 1.00 μB.", "The remaining notes are on the crystal's structure and ground state.", "The magnetic order is undecided, since the lowest states are too close to rank with confidence. DFT often gives a metal weak moments that the real one lacks, so this one's may not be real.", "The moments vanish in a run with spin–orbit coupling, so the magnetic order that is given may exist only without it."]}, "run_times": {"this_property": ["HSE06 single point with band energies (20 atoms, 54 k-points, bands at 13 k-points, spin-polarised): 3.2 min on 16 vCPUs (Intel Xeon)."]}}